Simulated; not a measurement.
{"formula": "MoPd6In", "space_group": "P4/mmm", "property": "magnetocrystalline anisotropy and orbital moments", "method": {"name": "r²SCAN with spin–orbit coupling, in the projected form, by second variation, summed by tetrahedra", "program": "dft", "known_error": "On 20 ferromagnetic metals in our tests, given their measured structures and orders, it had the measured easy direction for 16 and the anisotropy constant within a factor of two for 10, but another order can reverse its sign. r²SCAN has no unique form for spins that can tilt. On 60 random magnets with small cells, in the DFT code but with smearing, older PAW data and coarser k-meshes, the spin–orbit part in its multicollinear form, which we trust less, differed from the projected form's by a median of 21%, and had the other sign for 6. In the projected form, second variation came within 10% of self-consistent runs for 56 of the 58 of those that had both."}, "notes": ["The anisotropy is for 0 K, and includes the dipolar energy. We haven't tested the orbital moments against measurements.", "An element's sites are numbered as they come in the structure.", "The remaining notes are on the crystal's structure and ground state.", "r²SCAN can give a metal moments that are too large, or that the real one lacks, and can choose the wrong order."], "structure": {"cell": {"a": 3.946, "c": 7.931}, "sites": [["Mo", "1a", 0, 0, 0], ["Pd", "1c", 0.5, 0.5, 0], ["Pd", "1d", 0.5, 0.5, 0.5], ["Pd", "4i", 0, 0.5, 0.2386], ["In", "1b", 0, 0, 0.5]], "relaxed_in": "r²SCAN", "starting_structure": "a calculated one from the Alexandria database"}, "values": {"anisotropy_constant_MJ_per_m3": 0.23, "anisotropy_energy_meV_per_magnetic_atom": 0.18, "easy_axis": "c", "direction_is_clear_of_the_k_point_error": true, "orbital_moments_μB": {"spins along c": {"Mo": -0.012, "Pd1": -0.008}, "spins along a": {"Mo": -0.02, "Pd1": -0.003}}}, "ground_state": {"method": "r²SCAN", "program": "dft", "energy_above_hull_meV_per_atom": 28, "magnetic_order": "antiferromagnetic"}, "notes_on_the_results": {"notes": ["In the calculated order, spins are parallel out to 7.89 Å, and opposed in all of the Mo–Mo pairs at 7.93 Å and in none at 8.82 Å. The real crystal's pattern can be another.", "Spin–orbit coupling is added to the collinear state by second variation. In r²SCAN the spin moments within atomic spheres are Mo ±0.97 μB.", "The easy axis is c. Spins at right angles to it, along a, cost 0.179 meV per magnetic atom more, so K = 0.233 MJ/m³, to within about 0.019 from the k-points and how they are summed.", "In meV per magnetic atom, the energy along a less that along c is made of +0.171 from spin–orbit coupling in second variation with smearing, +0.016 from removing the smearing and −0.008 from the dipolar fields between the atoms (without a sample's shape). Half the change in each element's spin–orbit energy is Mo −0.108, Pd +0.243, In +0.008. That splits what two elements cause together equally between them, and would add up to the first part if second order were exact.", "Orbital moments are means over a site's atoms, projected on orthogonalised (Löwdin) atomic orbitals, in second variation, and positive where parallel to the atom's spin.", "The dipolar part is summed over the spin density of the run without spin–orbit coupling. It leaves out each atom's field on itself, taking an atom to be all the points that lie nearest to it.", "In its projected form, r²SCAN sees the spin density only along the direction that is being tested, so a tilt of the spins away from that direction has no exchange field.", "The finest k-mesh has 1,600 points. The directions' energies are summed on it by tetrahedra, which have no smearing but converge more slowly with the k-mesh. The density, the spin and orbital moments and the elements' shares have a Gaussian smearing of 0.1 eV. The PAW data and the cutoff, of 495 eV, are the defaults of the DFT code."]}, "run_times": {"this_property": ["r²SCAN single point (16 atoms, 200 k-points, spin-polarised): 26 s on 8 vCPUs (Intel Xeon).", "NumPy and SciPy, dipolar sum over the spin density: 7 s on 8 vCPUs (Intel Xeon).", "r²SCAN single point with force-theorem magnetic anisotropy, continued from the converged state (16 atoms, 200 k-points, 1,600-point k-mesh for the non-self-consistent bands, spin-polarised): 4.0 min on 8 vCPUs (Intel Xeon).", "Together these used 36 vCPU-minutes."]}}